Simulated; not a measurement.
{"formula": "EuFe2Al8", "space_group": "Pbam", "property": "orbital make-up of the electronic states", "method": {"name": "r²SCAN, with Löwdin's projections of the states", "program": "our DFT code", "known_error": "In our tests on 61 crystals, our DFT code and VASP agreed within 0.05 eV on a centre and 1 point on a share nine times in ten, but another choice of orbitals often changes a share by 10 to 60% of itself, and typically moves a centre by 0.1 eV, or by 0.3 for an early metal's d and 0.7 for a metal's p."}, "notes": ["Our DFT code projects the states on free atoms' orbitals, made orthogonal by Löwdin's method, and our own script averages over energy, so counts and shares are approximate.", "A shell's centre is the mean energy of the middle 80% of its filled states, over all its element's atoms, and its marks are the means around their 10% and 90% points. Its count includes its share of the bonds, so a formally empty shell has one too.", "Energies are from the Fermi level, and states are counted down to −12 eV, or −17 for Eu 5d and Al 3p. A shell may have gaps between its marks, so its centre is a mean and needn't be a level. Weight in a distant band can pull a mark far out, and the centre too.", "Densities of states are of both spins, and are converged to about 5%, except beside narrow peaks and in dips. Those at the Fermi level are averaged over about 0.1 eV, so beside a steep edge they take in its tail.", "The rest of the states lies in shells that aren't named, such as most elements' outer s, or in no orbital, as between the atoms. Most metals' empty p shells aren't projected on, so their neighbours' counts and shares take in part of that weight.", "The d shell of Eu is wide enough to take in part of the neighbours' states, so its weight in the filled states and at the Fermi level can be too high.", "These states are calculated without spin–orbit coupling, which would split Eu 4f.", "The remaining notes are on the crystal's structure and ground state.", "r²SCAN puts Eu's filled 4f levels too high, which narrows the gap of a compound of divalent Eu or closes it, and its volume can be 5% too small.", "r²SCAN can give a metal moments that are too large, or that the real one lacks, and can choose the wrong order."], "values": {"filled_shells": {"Eu 5d": {"electrons_per_atom": 2.1, "centre_eV": -2.86, "lower_mark_eV": -6.7, "upper_mark_eV": -0.8}, "Eu 4f": {"electrons_per_atom": 6.8, "centre_eV": -0.55, "lower_mark_eV": -0.8, "upper_mark_eV": -0.3}, "Fe 3d": {"electrons_per_atom": 7.1, "centre_eV": -1.98, "lower_mark_eV": -3.8, "upper_mark_eV": -0.6}, "Al 3p": {"electrons_per_atom": 2.1, "centre_eV": -3.61, "lower_mark_eV": -7.8, "upper_mark_eV": -0.9}}, "states_at_the_fermi_level_per_eV_per_atom": 0.38, "mean_states_per_eV_per_atom_in_ranges_from_the_fermi_level": {"−1.5 to 0 eV": 1.0, "−0.3 to 0 eV": 0.55, "0 to 0.3 eV": 0.31, "0 to 1.5 eV": 0.35}, "shares_at_the_fermi_level_percent": {"Al 3p": 38, "Fe 3d": 35, "Eu 4f": 14, "Eu 5d": 5, "the rest": 8}, "states_at_the_fermi_level_per_eV_per_atom_of_its_element": {"Eu 5d": 0.21, "Eu 4f": 0.6, "Fe 3d": 0.73, "Al 3p": 0.2}}, "structure": {"cell": {"a": 12.473, "b": 14.349, "c": 4.035}, "sites": [["Eu", "4g", 0.1603, 0.1811, 0], ["Fe", "4g", 0.0327, 0.5862, 0], ["Fe", "4g", 0.1474, 0.9001, 0], ["Al", "2a", 0, 0, 0], ["Al", "2d", 0, 0.5, 0.5], ["Al", "4g", 0.093, 0.7443, 0], ["Al", "4g", 0.1677, 0.4522, 0], ["Al", "4h", 0.0258, 0.8672, 0.5], ["Al", "4h", 0.0486, 0.3216, 0.5], ["Al", "4h", 0.1586, 0.6195, 0.5], ["Al", "4h", 0.1669, 0.0057, 0.5], ["Al", "4h", 0.2329, 0.8273, 0.5]], "relaxed_in": "r²SCAN", "starting_structure": "a calculated one from the Materials Project"}, "ground_state": {"method": "r²SCAN", "program": "our DFT code", "energy_above_hull_meV_per_atom": 0, "magnetic_order": "antiferromagnetic"}, "notes_on_the_results": {"notes": ["Within 1.5 eV of the Fermi level the density of states, per eV and atom and averaged over about 0.1 eV, is highest (1.91) at −0.55 eV. It stays above half of that from −0.78 to −0.33 eV. Within 1.5 eV of the Fermi level it is lowest (0.25) at +0.35 eV."]}, "run_times": {"this_property": ["Our DFT code, r²SCAN single point with density of states (88 atoms, 45 k-points, 240-point k-mesh for the density of states, spin-polarised): 12 min on 16 vCPUs (AMD EPYC)."]}}